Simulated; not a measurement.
{"formula": "La2ZnSnS5", "space_group": "Cmc2_1", "property": "orbital make-up of the electronic states", "method": {"name": "r²SCAN, with Löwdin's projections of the states", "program": "our DFT code", "known_error": "In our tests on 61 crystals, our DFT code and VASP agreed within 0.05 eV on a centre and 1 point on a share nine times in ten, but another choice of orbitals often changes a share by 10 to 60% of itself, and typically moves a centre by 0.1 eV, or by 0.3 for an early metal's d and 0.7 for a metal's p."}, "notes": ["Our DFT code projects the states on free atoms' orbitals, made orthogonal by Löwdin's method, and our own script averages over energy, so counts and shares are approximate.", "A shell's centre is the mean energy of the middle 80% of its filled states, over all its element's atoms, and its marks are the means around their 10% and 90% points. Its count includes its share of the bonds, so a formally empty shell has one too.", "In our tests against measurement (in arXiv:1505.05245 and arXiv:2007.11150), r²SCAN put the d states of Zn and Cd 1.6 to 3.2 eV too high.", "Energies are from the valence-band top, and states are counted down to −12 eV, or −17 for La 5d, Zn 3d, Sn 5s, Sn 5p and S 3p. A shell may have gaps between its marks, so its centre is a mean and needn't be a level. Weight in a distant band can pull a mark far out, and the centre too.", "The shares of the highest filled and the lowest empty state are means over any states that are degenerate with them. Those within 0.3 eV can differ, since a flatter band nearby can outweigh that state.", "The rest of the states lies in shells that aren't named, such as most elements' outer s, or in no orbital, as between the atoms. Most metals' empty p shells aren't projected on, so their neighbours' counts and shares take in part of that weight.", "The d shell of La is wide enough to take in part of the neighbours' states, so its weight in the filled states can be too high.", "The f shell of La is empty in the free atom, so its count is mixed in from other states, and its weight in the filled states depends much on the projection.", "r²SCAN puts the empty f levels of La too low, so their share of the lowest empty states can be too high.", "These states are calculated without spin–orbit coupling, which would split Sn 5p."], "structure": {"cell": {"a": 4.027, "b": 17.58, "c": 11.782}, "sites": [["La", "4a", 0, 0.1093, 0], ["La", "4a", 0, 0.1255, 0.38], ["Zn", "4a", 0, 0.4478, 0.2332], ["Sn", "4a", 0, 0.2056, 0.6729], ["S", "4a", 0, 0.0409, 0.6325], ["S", "4a", 0, 0.2869, 0.004], ["S", "4a", 0, 0.3255, 0.3396], ["S", "4a", 0, 0.3623, 0.6848], ["S", "4a", 0, 0.4937, 0.9102]], "relaxed_in": "r²SCAN", "starting_structure": "a calculated one from the Alexandria database"}, "values": {"filled_shells": {"La 5d": {"electrons_per_atom": 1.7, "centre_eV": null, "lower_mark_eV": null, "upper_mark_eV": -1.7}, "La 4f": {"electrons_per_atom": 0.2, "centre_eV": -2.39, "lower_mark_eV": -4.0, "upper_mark_eV": -0.6}, "Zn 3d": {"electrons_per_atom": 10.0, "centre_eV": -7.05, "lower_mark_eV": -7.3, "upper_mark_eV": -6.4}, "Sn 5s": {"electrons_per_atom": 1.9, "centre_eV": -5.15, "lower_mark_eV": -9.2, "upper_mark_eV": -0.3}, "Sn 5p": {"electrons_per_atom": 1.6, "centre_eV": null, "lower_mark_eV": null, "upper_mark_eV": -2.7}, "S 3p": {"electrons_per_atom": 4.7, "centre_eV": -3.05, "lower_mark_eV": -5.2, "upper_mark_eV": -1.5}}, "shares_within_0.3_eV_of_the_valence_band_top_percent": {"S 3p": 55, "Sn 5s": 28, "La 5d": 7, "La 4f": 4, "Sn 5p": 1, "the rest": 5}, "shares_within_0.3_eV_of_the_conduction_band_bottom_percent": {"La 5d": 66, "La 4f": 12, "S 3p": 11, "Sn 5p": 2, "the rest": 9}, "shares_of_the_highest_filled_state_percent": {"S 3p": 58, "Sn 5s": 27, "La 5d": 6, "La 4f": 5, "Sn 5p": 1, "the rest": 3}, "shares_of_the_lowest_empty_state_percent": {"La 5d": 67, "S 3p": 15, "La 4f": 6, "Sn 5p": 1, "the rest": 10}}, "ground_state": {"method": "r²SCAN", "program": "our DFT code", "energy_above_hull_meV_per_atom": 83, "magnetic_order": "none"}, "notes_on_the_results": {"notes": ["Part of La 5d lies far down, among the s bands, which pull its lower mark down to −12.4 eV, and can pull its centre too, which comes out at −4.32 eV, so neither is given as a value.", "Part of Sn 5p lies far down, among the s bands, which pull its lower mark down to −12.8 eV, and can pull its centre too, which comes out at −5.13 eV, so neither is given as a value.", "The remaining notes are on the crystal's structure and ground state.", "At its size, the gap in r²SCAN is typically 20 to 40% too narrow, by our tests, and can be under half the real one."]}, "run_times": {"this_property": ["Our DFT code, r²SCAN single point with density of states (18 atoms, 192 k-points, 980-point k-mesh for the density of states): 2.1 min on 16 vCPUs (AMD EPYC)."]}}